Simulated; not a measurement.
{"material": "amorphous Si₁O₁.₄₅N₀.₃₆ on 4H-SiC", "family": "amorphous insulators on GaN and silicon carbide", "design": {"channel": "4H-SiC", "host": "Si", "guest": null, "share": 0.3, "nitrogen": 0.2}, "what": "one periodic stack of amorphous Si₁O₁.₄₅N₀.₃₆ and 4H-SiC(0001), with two interfaces", "formula": "C120H24N16O66Si159", "method": "Quenched from the melt with the learned potential PET-MAD, and partly relaxed in r²SCAN with the channel's inner planes held. The barriers use this stack's line-up, HSE06 edges for the channel, and dielectric-dependent PBE0 edges for the vibrating glass. The channel is two mirrored halves, whose backs are capped with hydrogen and face each other across a gap.", "check_against_measurements": {"summary": "Barriers for holes were compared with 18 photoemission values from three groups, mostly of simple oxides on GaN. A change of insulator within one group's values was 0.63 eV off, against 1.03 eV for predicting no change, but among the metal oxides alone it was hardly better than predicting no change. Barriers for electrons failed the same check (1.6 eV off, no better than no change), and oxynitrides, the interface's own dipole and the other properties are unchecked.", "properties": {"barrier for holes": {"bar": "missed, with an error in a change of 0.63 eV, where 0.5 was allowed and predicting no change gives 1.03", "least_change_taken_as_resolved": "0.65 eV"}}, "failed": {"barrier for electrons": "an error in a change of 1.63 eV, against a bar of 0.50 and 1.60 for predicting no change"}}, "known_limit": "Against 12 measured cases on GaN and SiC, ten of this method's conduction edges were within about 0.8 eV, as often high as low. MgO's was about 3 eV too low, and that of an oxide of Al and Ti 1.5 eV too high. So a change in the barrier for electrons between insulators was no better than predicting none.", "caveats": ["By our own rule, a cell is partly crystallised if its cations' strongest Bragg peak is over half a perfect crystal's. Glassy ones have 0.15 to 0.4 of it, and some lie between.", "The hybrid's gaps of these glasses can miss those of real films by about 2 eV either way. Silica's is 9.9 eV against a measured 8.9 (Afanas'ev and Stesmans, 2000), and MgO's barriers on GaN are 2.3 eV for holes and 0.1 for electrons, against a measured 1.2 and 2.8 (Supardan and colleagues, 2019)."], "against_photoemission": "This very pair wasn't compared. In the check's SiO₂ on 4H-SiC, the insulator's conduction edge over the channel's valence edge is 0.13 eV above one group's measured value, and the barrier for holes is 0.88 eV above one group's measured value. Nitrogen moves the valence edge, and this design may miss by another amount.", "quench_ps": 13.8, "partly_crystallised": false, "strongest_bragg_peak_of_the_cations": 0.225, "barriers_ev": {"electrons": 3.15, "holes": 1.11}, "r2scan_gap_at_one_k_point_ev": 0.063, "largest_force_left_ev_angstrom": 0.086, "structure_from_learned_potential": {"lattice_angstrom": [[9.228, 5.328, 0.0], [-9.228, 5.328, 0.0], [0.0, 0.0, 45.867]], "sites_fractional": [["Si", 0.0141, 0.4932, 0.5968], ["Si", 0.1593, 0.8261, 0.5949], ["Si", 0.9884, 0.9933, 0.5972], ["Si", 0.161, 0.3231, 0.5957], ["Si", 0.3358, 0.6707, 0.5964], ["Si", 0.3237, 0.1597, 0.5966], ["Si", 0.4962, 0.505, 0.6003], ["Si", 0.6666, 0.833, 0.5964], ["Si", 0.494, 0.9998, 0.5959], ["Si", 0.6646, 0.3386, 0.5984], ["Si", 0.8371, 0.6681, 0.5971], ["Si", 0.8278, 0.1666, 0.5956], ["C", 0.1676, 0.6646, 0.5826], ["C", 0.3272, 0.9962, 0.5823], ["C", 0.1595, 0.1595, 0.5831], ["C", 0.3285, 0.4968, 0.585], ["C", 0.5016, 0.8355, 0.5832], ["C", 0.4942, 0.3343, 0.586], ["C", 0.6657, 0.6635, 0.5847], ["C", 0.8286, 0.9996, 0.5831], ["C", 0.6616, 0.1689, 0.5842], ["C", 0.8403, 0.4992, 0.5857], ["C", 0.9967, 0.8331, 0.5825], ["C", 0.9976, 0.325, 0.5819], ["Si", 0.1667, 0.6661, 0.5418], ["Si", 0.3322, 0.9995, 0.5418], ["Si", 0.1652, 0.1652, 0.542], ["Si", 0.3326, 0.4991, 0.5428], ["Si", 0.5004, 0.834, 0.5421], ["Si", 0.499, 0.334, 0.5434], ["Si", 0.6662, 0.6655, 0.5429], ["Si", 0.8326, 0.9999, 0.542], ["Si", 0.6655, 0.1673, 0.5425], ["Si", 0.835, 0.4999, 0.5431], ["Si", 0.9994, 0.8337, 0.5419], ["Si", 0.9998, 0.332, 0.5414], ["C", 0.1667, 0.5, 0.529], ["C", 0.3333, 0.8333, 0.529], ["C", 0.1667, 1.0, 0.529], ["C", 0.3333, 0.3333, 0.529], ["C", 0.5, 0.6667, 0.529], ["C", 0.5, 0.1667, 0.529], ["C", 0.6667, 0.5, 0.529], ["C", 0.8333, 0.8333, 0.529], ["C", 0.6667, 1.0, 0.529], ["C", 0.8333, 0.3333, 0.529], ["C", 0.0, 0.6667, 0.529], ["C", 0.0, 0.1667, 0.529], ["Si", 0.1667, 0.5, 0.4877], ["Si", 0.3333, 0.8333, 0.4877], ["Si", 0.1667, 1.0, 0.4877], ["Si", 0.3333, 0.3333, 0.4877], ["Si", 0.5, 0.6667, 0.4877], ["Si", 0.5, 0.1667, 0.4877], ["Si", 0.6667, 0.5, 0.4877], ["Si", 0.8333, 0.8333, 0.4877], ["Si", 0.6667, 1.0, 0.4877], ["Si", 0.8333, 0.3333, 0.4877], ["Si", 0.0, 0.6667, 0.4877], ["Si", 0.0, 0.1667, 0.4877], ["C", 0.1667, 0.6667, 0.4739], ["C", 0.3333, 0.0, 0.4739], ["C", 0.1667, 0.1667, 0.4739], ["C", 0.3333, 0.5, 0.4739], ["C", 0.5, 0.8333, 0.4739], ["C", 0.5, 0.3333, 0.4739], ["C", 0.6667, 0.6667, 0.4739], ["C", 0.8333, 0.0, 0.4739], ["C", 0.6667, 0.1667, 0.4739], ["C", 0.8333, 0.5, 0.4739], ["C", 0.0, 0.8333, 0.4739], ["C", 0.0, 0.3333, 0.4739], ["Si", 0.1667, 0.6667, 0.4328], ["Si", 0.3333, 0.0, 0.4328], ["Si", 0.1667, 0.1667, 0.4328], ["Si", 0.3333, 0.5, 0.4328], ["Si", 0.5, 0.8333, 0.4328], ["Si", 0.5, 0.3333, 0.4328], ["Si", 0.6667, 0.6667, 0.4328], ["Si", 0.8333, 0.0, 0.4328], ["Si", 0.6667, 0.1667, 0.4328], ["Si", 0.8333, 0.5, 0.4328], ["Si", 0.0, 0.8333, 0.4328], ["Si", 0.0, 0.3333, 0.4328], ["C", 1.0, 0.5, 0.4192], ["C", 0.1667, 0.8333, 0.4192], ["C", 0.0, 0.0, 0.4192], ["C", 0.1667, 0.3333, 0.4192], ["C", 0.3333, 0.6667, 0.4192], ["C", 0.3333, 0.1667, 0.4192], ["C", 0.5, 0.5, 0.4192], ["C", 0.6667, 0.8333, 0.4192], ["C", 0.5, 1.0, 0.4192], ["C", 0.6667, 0.3333, 0.4192], ["C", 0.8333, 0.6667, 0.4192], ["C", 0.8333, 0.1667, 0.4192], ["Si", 1.0, 0.5, 0.3779], ["Si", 0.1667, 0.8333, 0.3779], ["Si", 0.0, 0.0, 0.3779], ["Si", 0.1667, 0.3333, 0.3779], ["Si", 0.3333, 0.6667, 0.3779], ["Si", 0.3333, 0.1667, 0.3779], ["Si", 0.5, 0.5, 0.3779], ["Si", 0.6667, 0.8333, 0.3779], ["Si", 0.5, 1.0, 0.3779], ["Si", 0.6667, 0.3333, 0.3779], ["Si", 0.8333, 0.6667, 0.3779], ["Si", 0.8333, 0.1667, 0.3779], ["C", 0.1667, 0.6667, 0.3641], ["C", 0.3333, 0.0, 0.3641], ["C", 0.1667, 0.1667, 0.3641], ["C", 0.3333, 0.5, 0.3641], ["C", 0.5, 0.8333, 0.3641], ["C", 0.5, 0.3333, 0.3641], ["C", 0.6667, 0.6667, 0.3641], ["C", 0.8333, 0.0, 0.3641], ["C", 0.6667, 0.1667, 0.3641], ["C", 0.8333, 0.5, 0.3641], ["C", 0.0, 0.8333, 0.3641], ["C", 0.0, 0.3333, 0.3641], ["H", 0.1667, 0.6667, 0.3408], ["H", 0.3333, 0.0, 0.3408], ["H", 0.1667, 0.1667, 0.3408], ["H", 0.3333, 0.5, 0.3408], ["H", 0.5, 0.8333, 0.3408], ["H", 0.5, 0.3333, 0.3408], ["H", 0.6667, 0.6667, 0.3408], ["H", 0.8333, 0.0, 0.3408], ["H", 0.6667, 0.1667, 0.3408], ["H", 0.8333, 0.5, 0.3408], ["H", 0.0, 0.8333, 0.3408], ["H", 0.0, 0.3333, 0.3408], ["Si", 0.003, 0.5059, 0.0076], ["Si", 0.1686, 0.8386, 0.9998], ["Si", 0.9989, 0.008, 0.9979], ["Si", 0.1705, 0.3411, 0.0003], ["Si", 0.3345, 0.6705, 0.002], ["Si", 0.3482, 0.1723, 0.9976], ["Si", 0.4961, 0.5061, 0.0015], ["Si", 0.6699, 0.8424, 0.9999], ["Si", 0.496, 0.9982, 0.9994], ["Si", 0.6688, 0.3529, 0.996], ["Si", 0.8354, 0.6772, 0.9988], ["Si", 0.8316, 0.177, 0.9995], ["C", 0.1681, 0.673, 0.0149], ["C", 0.3335, 0.0026, 0.0138], ["C", 0.1722, 0.1709, 0.0103], ["C", 0.3315, 0.5045, 0.0159], ["C", 0.5028, 0.8372, 0.0143], ["C", 0.5031, 0.3418, 0.0134], ["C", 0.6684, 0.673, 0.013], ["C", 0.8356, 0.0101, 0.0133], ["C", 0.6627, 0.1754, 0.0106], ["C", 0.8362, 0.5088, 0.0123], ["C", 0.0016, 0.8412, 0.0119], ["C", 0.0011, 0.3373, 0.0141], ["Si", 0.1674, 0.6681, 0.0562], ["Si", 0.3334, 0.0009, 0.0548], ["Si", 0.1682, 0.167, 0.0537], ["Si", 0.3332, 0.5006, 0.0559], ["Si", 0.5011, 0.834, 0.0552], ["Si", 0.5003, 0.3339, 0.0545], ["Si", 0.667, 0.6681, 0.0547], ["Si", 0.8336, 0.0017, 0.0547], ["Si", 0.6649, 0.1681, 0.0537], ["Si", 0.8325, 0.501, 0.0552], ["Si", 0.0003, 0.8354, 0.0543], ["Si", 0.0003, 0.3333, 0.0558], ["C", 0.1667, 0.5, 0.0685], ["C", 0.3333, 0.8333, 0.0685], ["C", 0.1667, 1.0, 0.0685], ["C", 0.3333, 0.3333, 0.0685], ["C", 0.5, 0.6667, 0.0685], ["C", 0.5, 0.1667, 0.0685], ["C", 0.6667, 0.5, 0.0685], ["C", 0.8333, 0.8333, 0.0685], ["C", 0.6667, 1.0, 0.0685], ["C", 0.8333, 0.3333, 0.0685], ["C", 0.0, 0.6667, 0.0685], ["C", 0.0, 0.1667, 0.0685], ["Si", 0.1667, 0.5, 0.1098], ["Si", 0.3333, 0.8333, 0.1098], ["Si", 0.1667, 1.0, 0.1098], ["Si", 0.3333, 0.3333, 0.1098], ["Si", 0.5, 0.6667, 0.1098], ["Si", 0.5, 0.1667, 0.1098], ["Si", 0.6667, 0.5, 0.1098], ["Si", 0.8333, 0.8333, 0.1098], ["Si", 0.6667, 1.0, 0.1098], ["Si", 0.8333, 0.3333, 0.1098], ["Si", 0.0, 0.6667, 0.1098], ["Si", 0.0, 0.1667, 0.1098], ["C", 0.1667, 0.6667, 0.1235], ["C", 0.3333, 0.0, 0.1235], ["C", 0.1667, 0.1667, 0.1235], ["C", 0.3333, 0.5, 0.1235], ["C", 0.5, 0.8333, 0.1235], ["C", 0.5, 0.3333, 0.1235], ["C", 0.6667, 0.6667, 0.1235], ["C", 0.8333, 0.0, 0.1235], ["C", 0.6667, 0.1667, 0.1235], ["C", 0.8333, 0.5, 0.1235], ["C", 0.0, 0.8333, 0.1235], ["C", 0.0, 0.3333, 0.1235], ["Si", 0.1667, 0.6667, 0.1647], ["Si", 0.3333, 0.0, 0.1647], ["Si", 0.1667, 0.1667, 0.1647], ["Si", 0.3333, 0.5, 0.1647], ["Si", 0.5, 0.8333, 0.1647], ["Si", 0.5, 0.3333, 0.1647], ["Si", 0.6667, 0.6667, 0.1647], ["Si", 0.8333, 0.0, 0.1647], ["Si", 0.6667, 0.1667, 0.1647], ["Si", 0.8333, 0.5, 0.1647], ["Si", 0.0, 0.8333, 0.1647], ["Si", 0.0, 0.3333, 0.1647], ["C", 1.0, 0.5, 0.1783], ["C", 0.1667, 0.8333, 0.1783], ["C", 0.0, 0.0, 0.1783], ["C", 0.1667, 0.3333, 0.1783], ["C", 0.3333, 0.6667, 0.1783], ["C", 0.3333, 0.1667, 0.1783], ["C", 0.5, 0.5, 0.1783], ["C", 0.6667, 0.8333, 0.1783], ["C", 0.5, 1.0, 0.1783], ["C", 0.6667, 0.3333, 0.1783], ["C", 0.8333, 0.6667, 0.1783], ["C", 0.8333, 0.1667, 0.1783], ["Si", 1.0, 0.5, 0.2196], ["Si", 0.1667, 0.8333, 0.2196], ["Si", 0.0, 0.0, 0.2196], ["Si", 0.1667, 0.3333, 0.2196], ["Si", 0.3333, 0.6667, 0.2196], ["Si", 0.3333, 0.1667, 0.2196], ["Si", 0.5, 0.5, 0.2196], ["Si", 0.6667, 0.8333, 0.2196], ["Si", 0.5, 1.0, 0.2196], ["Si", 0.6667, 0.3333, 0.2196], ["Si", 0.8333, 0.6667, 0.2196], ["Si", 0.8333, 0.1667, 0.2196], ["C", 0.1667, 0.6667, 0.2333], ["C", 0.3333, 0.0, 0.2333], ["C", 0.1667, 0.1667, 0.2333], ["C", 0.3333, 0.5, 0.2333], ["C", 0.5, 0.8333, 0.2333], ["C", 0.5, 0.3333, 0.2333], ["C", 0.6667, 0.6667, 0.2333], ["C", 0.8333, 0.0, 0.2333], ["C", 0.6667, 0.1667, 0.2333], ["C", 0.8333, 0.5, 0.2333], ["C", 0.0, 0.8333, 0.2333], ["C", 0.0, 0.3333, 0.2333], ["H", 0.1667, 0.6667, 0.2567], ["H", 0.3333, 0.0, 0.2567], ["H", 0.1667, 0.1667, 0.2567], ["H", 0.3333, 0.5, 0.2567], ["H", 0.5, 0.8333, 0.2567], ["H", 0.5, 0.3333, 0.2567], ["H", 0.6667, 0.6667, 0.2567], ["H", 0.8333, 0.0, 0.2567], ["H", 0.6667, 0.1667, 0.2567], ["H", 0.8333, 0.5, 0.2567], ["H", 0.0, 0.8333, 0.2567], ["H", 0.0, 0.3333, 0.2567], ["N", 0.1575, 0.8151, 0.6328], ["O", 0.0539, 0.77, 0.7665], ["O", 0.3135, 0.8198, 0.9162], ["O", 0.7225, 0.91, 0.7468], ["O", 0.8448, 0.2031, 0.9647], ["O", 0.8538, 0.2641, 0.8681], ["Si", 0.1361, 0.1177, 0.6499], ["O", 0.0717, 0.0096, 0.824], ["N", 0.6294, 0.179, 0.9243], ["O", 0.9745, 0.0035, 0.9617], ["Si", 0.1347, 0.2686, 0.8529], ["N", 0.672, 0.3994, 0.9589], ["Si", 0.6392, 0.537, 0.7616], ["O", 0.9997, 0.2207, 0.8297], ["O", 0.8211, 0.1752, 0.7247], ["Si", 0.6796, 0.0304, 0.7388], ["Si", 0.4174, 0.6185, 0.6555], ["O", 0.6796, 0.8361, 0.632], ["Si", 0.3259, 0.5142, 0.9523], ["Si", 0.6107, 0.0121, 0.8008], ["Si", 0.9143, 0.6438, 0.8773], ["O", 0.987, 0.9514, 0.7348], ["O", 0.4376, 0.4708, 0.8723], ["O", 0.489, 0.5373, 0.6361], ["O", 0.4459, 0.9412, 0.8091], ["O", 0.9283, 0.5252, 0.6551], ["O", 0.0877, 0.4764, 0.6283], ["N", 0.9871, 0.2974, 0.6799], ["O", 0.4904, 0.7299, 0.6823], ["Si", 0.1057, 0.7005, 0.7928], ["O", 0.4544, 0.2951, 0.9141], ["N", 0.3226, 0.6648, 0.9643], ["N", 0.2835, 0.1201, 0.6336], ["O", 0.4681, 0.956, 0.9648], ["O", 0.1813, 0.3694, 0.9652], ["O", 0.5839, 0.6496, 0.7707], ["Si", 0.996, 0.9729, 0.857], ["Si", 0.977, 0.3135, 0.7169], ["Si", 0.3247, 0.8176, 0.9506], ["O", 0.1232, 0.0952, 0.6845], ["N", 0.3479, 0.5016, 0.9173], ["O", 0.7892, 0.7894, 0.6814], ["Si", 0.7404, 0.935, 0.8917], ["O", 0.1803, 0.8172, 0.8184], ["Si", 0.8427, 0.1426, 0.8452], ["O", 0.2193, 0.2333, 0.7302], ["O", 0.3831, 0.6604, 0.7369], ["O", 0.8029, 0.8506, 0.9128], ["Si", 0.6975, 0.8161, 0.7766], ["Si", 0.7564, 0.4181, 0.6632], ["O", 0.3118, 0.975, 0.6778], ["Si", 0.2346, 0.1469, 0.8154], ["O", 0.2777, 0.4356, 0.7699], ["Si", 0.4239, 0.7737, 0.7107], ["O", 0.1069, 0.1277, 0.8733], ["N", 0.6939, 0.4851, 0.7903], ["Si", 0.827, 0.9431, 0.9427], ["N", 0.3602, 0.6869, 0.8669], ["Si", 0.234, 0.5471, 0.755], ["O", 0.2701, 0.4911, 0.6709], ["N", 0.5757, 0.9027, 0.889], ["Si", 0.1399, 0.0676, 0.7199], ["Si", 0.3317, 0.946, 0.8313], ["O", 0.2671, 0.1842, 0.781], ["Si", 0.8066, 0.9045, 0.6568], ["Si", 0.8273, 0.6804, 0.7], ["Si", 0.3237, 0.5307, 0.8816], ["Si", 0.7939, 0.2136, 0.9312], ["Si", 0.8166, 0.1826, 0.6659], ["N", 0.0871, 0.4516, 0.7342], ["O", 0.2238, 0.9773, 0.7251], ["O", 0.8331, 0.191, 0.6307], ["O", 0.5404, 0.9449, 0.7171], ["O", 0.8354, 0.6848, 0.963], ["O", 0.9367, 0.361, 0.9178], ["O", 0.466, 0.509, 0.9668], ["N", 0.9713, 0.9935, 0.6357], ["O", 0.6872, 0.8613, 0.9641], ["O", 0.3537, 0.9344, 0.8653], ["Si", 0.1172, 0.3974, 0.6556], ["O", 0.3983, 0.171, 0.9636], ["O", 0.3621, 0.6916, 0.6314], ["O", 0.7257, 0.5174, 0.6854], ["O", 0.0098, 0.5622, 0.8736], ["O", 0.1491, 0.2804, 0.6347], ["O", 0.965, 0.5664, 0.8083], ["O", 0.7261, 0.2615, 0.6758], ["O", 0.263, 0.2962, 0.8305], ["O", 0.3493, 0.1034, 0.8266], ["O", 0.8645, 0.6946, 0.6325], ["O", 0.6367, 0.0824, 0.7682], ["Si", 0.0002, 0.7036, 0.6522], ["O", 0.6277, 0.5677, 0.9193], ["Si", 0.4, 0.8378, 0.8854], ["Si", 0.5355, 0.2479, 0.9389], ["N", 0.1461, 0.4069, 0.8728], ["O", 0.2633, 0.7529, 0.7042], ["O", 0.7914, 0.5638, 0.8503], ["O", 0.8669, 0.6025, 0.9111], ["O", 0.7736, 0.0195, 0.674], ["Si", 0.8061, 0.5366, 0.8164], ["Si", 0.3212, 0.3195, 0.7587], ["Si", 0.4719, 0.4507, 0.9065], ["O", 0.9788, 0.8181, 0.8689], ["O", 0.6473, 0.8824, 0.8018], ["O", 0.2071, 0.6446, 0.7787], ["O", 0.4907, 0.3996, 0.7478], ["N", 0.8346, 0.9842, 0.8595], ["N", 0.793, 0.6587, 0.7364], ["Si", 0.9892, 0.405, 0.884], ["O", 0.1842, 0.8232, 0.9646], ["N", 0.0156, 0.7589, 0.688], ["Si", 0.1963, 0.857, 0.7007], ["O", 0.7189, 0.1307, 0.8234], ["Si", 0.3104, 0.977, 0.6438], ["Si", 0.7514, 0.56, 0.9381], ["Si", 0.9305, 0.8056, 0.7558], ["O", 0.4651, 0.0025, 0.6312], ["O", 0.8175, 0.0698, 0.9202], ["O", 0.8539, 0.831, 0.7839], ["O", 0.6611, 0.3671, 0.6334]]}, "structure_after_r2scan": {"lattice_angstrom": [[9.228, 5.328, 0.0], [-9.228, 5.328, 0.0], [0.0, 0.0, 45.867]], "sites_fractional": [["Si", 0.0135, 0.4894, 0.5975], ["Si", 0.1591, 0.8228, 0.5952], ["Si", 0.9889, 0.991, 0.5977], ["Si", 0.1614, 0.3213, 0.5963], ["Si", 0.3361, 0.6676, 0.597], ["Si", 0.3241, 0.1568, 0.5973], ["Si", 0.4962, 0.5015, 0.6002], ["Si", 0.6671, 0.8301, 0.5971], ["Si", 0.4946, 0.9971, 0.5959], ["Si", 0.6644, 0.3351, 0.5987], ["Si", 0.8368, 0.6652, 0.5975], ["Si", 0.8278, 0.164, 0.596], ["C", 0.1676, 0.6613, 0.583], ["C", 0.3275, 0.9938, 0.5824], ["C", 0.1603, 0.1578, 0.5835], ["C", 0.3288, 0.4946, 0.5849], ["C", 0.502, 0.8329, 0.5835], ["C", 0.4944, 0.3314, 0.5862], ["C", 0.6658, 0.6612, 0.5848], ["C", 0.8286, 0.9972, 0.5834], ["C", 0.662, 0.1665, 0.5842], ["C", 0.8397, 0.4965, 0.5859], ["C", 0.9967, 0.8306, 0.5827], ["C", 0.9973, 0.3221, 0.5822], ["Si", 0.1667, 0.6654, 0.5421], ["Si", 0.332, 0.999, 0.5419], ["Si", 0.1651, 0.1647, 0.5423], ["Si", 0.3324, 0.4986, 0.5429], ["Si", 0.5006, 0.8335, 0.5424], ["Si", 0.4987, 0.3333, 0.5435], ["Si", 0.6663, 0.6652, 0.543], ["Si", 0.8326, 0.9995, 0.5423], ["Si", 0.6656, 0.1669, 0.5426], ["Si", 0.8352, 0.4994, 0.5433], ["Si", 0.9994, 0.8334, 0.5421], ["Si", 0.9996, 0.3315, 0.5417], ["C", 0.1667, 0.5, 0.529], ["C", 0.3333, 0.8333, 0.529], ["C", 0.1667, 1.0, 0.529], ["C", 0.3333, 0.3333, 0.529], ["C", 0.5, 0.6667, 0.529], ["C", 0.5, 0.1667, 0.529], ["C", 0.6667, 0.5, 0.529], ["C", 0.8333, 0.8333, 0.529], ["C", 0.6667, 1.0, 0.529], ["C", 0.8333, 0.3333, 0.529], ["C", 0.0, 0.6667, 0.529], ["C", 0.0, 0.1667, 0.529], ["Si", 0.1667, 0.5, 0.4877], ["Si", 0.3333, 0.8333, 0.4877], ["Si", 0.1667, 1.0, 0.4877], ["Si", 0.3333, 0.3333, 0.4877], ["Si", 0.5, 0.6667, 0.4877], ["Si", 0.5, 0.1667, 0.4877], ["Si", 0.6667, 0.5, 0.4877], ["Si", 0.8333, 0.8333, 0.4877], ["Si", 0.6667, 1.0, 0.4877], ["Si", 0.8333, 0.3333, 0.4877], ["Si", 0.0, 0.6667, 0.4877], ["Si", 0.0, 0.1667, 0.4877], ["C", 0.1667, 0.6667, 0.4739], ["C", 0.3333, 0.0, 0.4739], ["C", 0.1667, 0.1667, 0.4739], ["C", 0.3333, 0.5, 0.4739], ["C", 0.5, 0.8333, 0.4739], ["C", 0.5, 0.3333, 0.4739], ["C", 0.6667, 0.6667, 0.4739], ["C", 0.8333, 0.0, 0.4739], ["C", 0.6667, 0.1667, 0.4739], ["C", 0.8333, 0.5, 0.4739], ["C", 0.0, 0.8333, 0.4739], ["C", 0.0, 0.3333, 0.4739], ["Si", 0.1667, 0.6667, 0.4328], ["Si", 0.3333, 0.0, 0.4328], ["Si", 0.1667, 0.1667, 0.4328], ["Si", 0.3333, 0.5, 0.4328], ["Si", 0.5, 0.8333, 0.4328], ["Si", 0.5, 0.3333, 0.4328], ["Si", 0.6667, 0.6667, 0.4328], ["Si", 0.8333, 0.0, 0.4328], ["Si", 0.6667, 0.1667, 0.4328], ["Si", 0.8333, 0.5, 0.4328], ["Si", 0.0, 0.8333, 0.4328], ["Si", 0.0, 0.3333, 0.4328], ["C", 1.0, 0.5, 0.4192], ["C", 0.1667, 0.8333, 0.4192], ["C", 0.0, 0.0, 0.4192], ["C", 0.1667, 0.3333, 0.4192], ["C", 0.3333, 0.6667, 0.4192], ["C", 0.3333, 0.1667, 0.4192], ["C", 0.5, 0.5, 0.4192], ["C", 0.6667, 0.8333, 0.4192], ["C", 0.5, 1.0, 0.4192], ["C", 0.6667, 0.3333, 0.4192], ["C", 0.8333, 0.6667, 0.4192], ["C", 0.8333, 0.1667, 0.4192], ["Si", 1.0, 0.5, 0.3779], ["Si", 0.1667, 0.8333, 0.3779], ["Si", 0.0, 0.0, 0.3779], ["Si", 0.1667, 0.3333, 0.3779], ["Si", 0.3333, 0.6667, 0.3779], ["Si", 0.3333, 0.1667, 0.3779], ["Si", 0.5, 0.5, 0.3779], ["Si", 0.6667, 0.8333, 0.3779], ["Si", 0.5, 1.0, 0.3779], ["Si", 0.6667, 0.3333, 0.3779], ["Si", 0.8333, 0.6667, 0.3779], ["Si", 0.8333, 0.1667, 0.3779], ["C", 0.1667, 0.6667, 0.3641], ["C", 0.3333, 0.0, 0.3641], ["C", 0.1667, 0.1667, 0.3641], ["C", 0.3333, 0.5, 0.3641], ["C", 0.5, 0.8333, 0.3641], ["C", 0.5, 0.3333, 0.3641], ["C", 0.6667, 0.6667, 0.3641], ["C", 0.8333, 0.0, 0.3641], ["C", 0.6667, 0.1667, 0.3641], ["C", 0.8333, 0.5, 0.3641], ["C", 0.0, 0.8333, 0.3641], ["C", 0.0, 0.3333, 0.3641], ["H", 0.1667, 0.6667, 0.3408], ["H", 0.3333, 0.0, 0.3408], ["H", 0.1667, 0.1667, 0.3408], ["H", 0.3333, 0.5, 0.3408], ["H", 0.5, 0.8333, 0.3408], ["H", 0.5, 0.3333, 0.3408], ["H", 0.6667, 0.6667, 0.3408], ["H", 0.8333, 0.0, 0.3408], ["H", 0.6667, 0.1667, 0.3408], ["H", 0.8333, 0.5, 0.3408], ["H", 0.0, 0.8333, 0.3408], ["H", 0.0, 0.3333, 0.3408], ["Si", 0.004, 0.5041, 0.0064], ["Si", 0.1702, 0.8364, 0.9997], ["Si", 0.0004, 0.0056, 0.9986], ["Si", 0.1712, 0.3391, 0.0003], ["Si", 0.3354, 0.6682, 0.002], ["Si", 0.3497, 0.1709, 0.9978], ["Si", 0.4973, 0.5041, 0.0016], ["Si", 0.6716, 0.8403, 0.0003], ["Si", 0.4968, 0.9959, 0.9996], ["Si", 0.67, 0.3501, 0.9966], ["Si", 0.8362, 0.6739, 0.9991], ["Si", 0.8328, 0.1737, 0.9999], ["C", 0.1695, 0.6717, 0.0151], ["C", 0.3345, 0.0013, 0.014], ["C", 0.1734, 0.1696, 0.0107], ["C", 0.3324, 0.5026, 0.0161], ["C", 0.5042, 0.8354, 0.0145], ["C", 0.5039, 0.3402, 0.0138], ["C", 0.6694, 0.671, 0.0133], ["C", 0.8367, 0.0078, 0.0139], ["C", 0.6638, 0.1727, 0.0111], ["C", 0.8366, 0.5069, 0.0131], ["C", 0.003, 0.8389, 0.0122], ["C", 0.0019, 0.3351, 0.0143], ["Si", 0.167, 0.6674, 0.0559], ["Si", 0.3333, 0.0005, 0.0546], ["Si", 0.1685, 0.1669, 0.0536], ["Si", 0.3332, 0.5003, 0.0558], ["Si", 0.5013, 0.8336, 0.0551], ["Si", 0.5005, 0.3337, 0.0545], ["Si", 0.6671, 0.6676, 0.0546], ["Si", 0.8337, 0.0013, 0.0547], ["Si", 0.6649, 0.1675, 0.0536], ["Si", 0.833, 0.5006, 0.055], ["Si", 0.0007, 0.8347, 0.0541], ["Si", 0.0005, 0.3334, 0.0555], ["C", 0.1667, 0.5, 0.0685], ["C", 0.3333, 0.8333, 0.0685], ["C", 0.1667, 1.0, 0.0685], ["C", 0.3333, 0.3333, 0.0685], ["C", 0.5, 0.6667, 0.0685], ["C", 0.5, 0.1667, 0.0685], ["C", 0.6667, 0.5, 0.0685], ["C", 0.8333, 0.8333, 0.0685], ["C", 0.6667, 1.0, 0.0685], ["C", 0.8333, 0.3333, 0.0685], ["C", 0.0, 0.6667, 0.0685], ["C", 0.0, 0.1667, 0.0685], ["Si", 0.1667, 0.5, 0.1098], ["Si", 0.3333, 0.8333, 0.1098], ["Si", 0.1667, 1.0, 0.1098], ["Si", 0.3333, 0.3333, 0.1098], ["Si", 0.5, 0.6667, 0.1098], ["Si", 0.5, 0.1667, 0.1098], ["Si", 0.6667, 0.5, 0.1098], ["Si", 0.8333, 0.8333, 0.1098], ["Si", 0.6667, 1.0, 0.1098], ["Si", 0.8333, 0.3333, 0.1098], ["Si", 0.0, 0.6667, 0.1098], ["Si", 0.0, 0.1667, 0.1098], ["C", 0.1667, 0.6667, 0.1235], ["C", 0.3333, 0.0, 0.1235], ["C", 0.1667, 0.1667, 0.1235], ["C", 0.3333, 0.5, 0.1235], ["C", 0.5, 0.8333, 0.1235], ["C", 0.5, 0.3333, 0.1235], ["C", 0.6667, 0.6667, 0.1235], ["C", 0.8333, 0.0, 0.1235], ["C", 0.6667, 0.1667, 0.1235], ["C", 0.8333, 0.5, 0.1235], ["C", 0.0, 0.8333, 0.1235], ["C", 0.0, 0.3333, 0.1235], ["Si", 0.1667, 0.6667, 0.1647], ["Si", 0.3333, 0.0, 0.1647], ["Si", 0.1667, 0.1667, 0.1647], ["Si", 0.3333, 0.5, 0.1647], ["Si", 0.5, 0.8333, 0.1647], ["Si", 0.5, 0.3333, 0.1647], ["Si", 0.6667, 0.6667, 0.1647], ["Si", 0.8333, 0.0, 0.1647], ["Si", 0.6667, 0.1667, 0.1647], ["Si", 0.8333, 0.5, 0.1647], ["Si", 0.0, 0.8333, 0.1647], ["Si", 0.0, 0.3333, 0.1647], ["C", 1.0, 0.5, 0.1783], ["C", 0.1667, 0.8333, 0.1783], ["C", 0.0, 0.0, 0.1783], ["C", 0.1667, 0.3333, 0.1783], ["C", 0.3333, 0.6667, 0.1783], ["C", 0.3333, 0.1667, 0.1783], ["C", 0.5, 0.5, 0.1783], ["C", 0.6667, 0.8333, 0.1783], ["C", 0.5, 1.0, 0.1783], ["C", 0.6667, 0.3333, 0.1783], ["C", 0.8333, 0.6667, 0.1783], ["C", 0.8333, 0.1667, 0.1783], ["Si", 1.0, 0.5, 0.2196], ["Si", 0.1667, 0.8333, 0.2196], ["Si", 0.0, 0.0, 0.2196], ["Si", 0.1667, 0.3333, 0.2196], ["Si", 0.3333, 0.6667, 0.2196], ["Si", 0.3333, 0.1667, 0.2196], ["Si", 0.5, 0.5, 0.2196], ["Si", 0.6667, 0.8333, 0.2196], ["Si", 0.5, 1.0, 0.2196], ["Si", 0.6667, 0.3333, 0.2196], ["Si", 0.8333, 0.6667, 0.2196], ["Si", 0.8333, 0.1667, 0.2196], ["C", 0.1667, 0.6667, 0.2333], ["C", 0.3333, 0.0, 0.2333], ["C", 0.1667, 0.1667, 0.2333], ["C", 0.3333, 0.5, 0.2333], ["C", 0.5, 0.8333, 0.2333], ["C", 0.5, 0.3333, 0.2333], ["C", 0.6667, 0.6667, 0.2333], ["C", 0.8333, 0.0, 0.2333], ["C", 0.6667, 0.1667, 0.2333], ["C", 0.8333, 0.5, 0.2333], ["C", 0.0, 0.8333, 0.2333], ["C", 0.0, 0.3333, 0.2333], ["H", 0.1667, 0.6667, 0.2567], ["H", 0.3333, 0.0, 0.2567], ["H", 0.1667, 0.1667, 0.2567], ["H", 0.3333, 0.5, 0.2567], ["H", 0.5, 0.8333, 0.2567], ["H", 0.5, 0.3333, 0.2567], ["H", 0.6667, 0.6667, 0.2567], ["H", 0.8333, 0.0, 0.2567], ["H", 0.6667, 0.1667, 0.2567], ["H", 0.8333, 0.5, 0.2567], ["H", 0.0, 0.8333, 0.2567], ["H", 0.0, 0.3333, 0.2567], ["N", 0.1583, 0.8111, 0.633], ["O", 0.0657, 0.7551, 0.7676], ["O", 0.3199, 0.8128, 0.916], ["O", 0.734, 0.8976, 0.7477], ["O", 0.8467, 0.196, 0.9653], ["O", 0.8603, 0.243, 0.8695], ["Si", 0.1376, 0.1108, 0.6506], ["O", 0.0831, 0.9904, 0.8257], ["N", 0.6336, 0.1743, 0.9261], ["O", 0.9785, 0.9998, 0.9628], ["Si", 0.1434, 0.2473, 0.8549], ["N", 0.6742, 0.3963, 0.9598], ["Si", 0.6491, 0.5225, 0.7625], ["O", 0.0101, 0.201, 0.8311], ["O", 0.8234, 0.1606, 0.7254], ["Si", 0.6855, 0.0141, 0.7401], ["Si", 0.4179, 0.6104, 0.6556], ["O", 0.6816, 0.8292, 0.6326], ["Si", 0.3288, 0.5119, 0.9518], ["Si", 0.6215, 0.9939, 0.8023], ["Si", 0.9216, 0.6258, 0.878], ["O", 0.9986, 0.938, 0.7359], ["O", 0.4472, 0.4709, 0.8724], ["O", 0.4873, 0.5285, 0.6361], ["O", 0.4569, 0.9151, 0.8109], ["O", 0.9283, 0.5185, 0.654], ["O", 0.0909, 0.4702, 0.6287], ["N", 0.9887, 0.2899, 0.6804], ["O", 0.4952, 0.7185, 0.6827], ["Si", 0.1171, 0.6844, 0.7939], ["O", 0.4602, 0.2941, 0.9147], ["N", 0.3236, 0.6608, 0.9646], ["N", 0.2846, 0.1139, 0.6344], ["O", 0.4678, 0.9511, 0.9653], ["O", 0.1849, 0.3672, 0.9653], ["O", 0.5961, 0.6368, 0.7715], ["Si", 0.0034, 0.9539, 0.8582], ["Si", 0.9792, 0.2997, 0.7179], ["Si", 0.327, 0.813, 0.9502], ["O", 0.1265, 0.0853, 0.6852], ["N", 0.3549, 0.5001, 0.9172], ["O", 0.797, 0.7859, 0.6823], ["Si", 0.7451, 0.9202, 0.8923], ["O", 0.1906, 0.7988, 0.8197], ["Si", 0.8523, 0.1245, 0.8461], ["O", 0.2319, 0.2202, 0.7308], ["O", 0.3886, 0.6421, 0.737], ["O", 0.8133, 0.843, 0.9143], ["Si", 0.7114, 0.803, 0.7773], ["Si", 0.7578, 0.4114, 0.6632], ["O", 0.3185, 0.9611, 0.6779], ["Si", 0.2441, 0.1282, 0.8164], ["O", 0.2876, 0.4207, 0.771], ["Si", 0.4278, 0.7582, 0.7115], ["O", 0.114, 0.1056, 0.8753], ["N", 0.7039, 0.4712, 0.7911], ["Si", 0.8328, 0.9383, 0.9432], ["N", 0.3437, 0.6716, 0.8669], ["Si", 0.2419, 0.5295, 0.7558], ["O", 0.2708, 0.4851, 0.6715], ["N", 0.5837, 0.8907, 0.8915], ["Si", 0.149, 0.0554, 0.7204], ["Si", 0.3438, 0.9285, 0.832], ["O", 0.2705, 0.1693, 0.782], ["Si", 0.8093, 0.898, 0.6573], ["Si", 0.8337, 0.6737, 0.7006], ["Si", 0.3255, 0.5236, 0.8808], ["Si", 0.7972, 0.2038, 0.9313], ["Si", 0.8182, 0.1764, 0.6663], ["N", 0.0912, 0.4316, 0.7362], ["O", 0.2333, 0.9652, 0.7252], ["O", 0.8339, 0.1878, 0.6312], ["O", 0.5445, 0.9276, 0.7189], ["O", 0.8399, 0.6799, 0.9635], ["O", 0.9424, 0.3497, 0.9187], ["O", 0.4677, 0.5072, 0.9672], ["N", 0.9729, 0.9896, 0.6364], ["O", 0.6927, 0.8587, 0.9647], ["O", 0.371, 0.932, 0.866], ["Si", 0.1182, 0.3908, 0.6561], ["O", 0.4031, 0.1701, 0.9643], ["O", 0.3637, 0.6868, 0.6321], ["O", 0.73, 0.5115, 0.6855], ["O", 0.0147, 0.5427, 0.8749], ["O", 0.1513, 0.2749, 0.6354], ["O", 0.9753, 0.5508, 0.8092], ["O", 0.7294, 0.2566, 0.6766], ["O", 0.2743, 0.274, 0.8332], ["O", 0.3622, 0.0845, 0.8246], ["O", 0.8656, 0.6908, 0.6329], ["O", 0.6434, 0.0643, 0.7697], ["Si", 0.0017, 0.6979, 0.6521], ["O", 0.634, 0.5644, 0.9199], ["Si", 0.4098, 0.8253, 0.8852], ["Si", 0.5395, 0.2449, 0.9392], ["N", 0.1502, 0.3829, 0.8746], ["O", 0.2676, 0.739, 0.7053], ["O", 0.7999, 0.5464, 0.851], ["O", 0.8718, 0.5886, 0.9119], ["O", 0.7754, 0.0133, 0.6743], ["Si", 0.8162, 0.5203, 0.8171], ["Si", 0.3307, 0.3047, 0.7597], ["Si", 0.4785, 0.4498, 0.9064], ["O", 0.9855, 0.7996, 0.8704], ["O", 0.6659, 0.8699, 0.803], ["O", 0.2177, 0.6281, 0.7796], ["O", 0.5003, 0.3843, 0.749], ["N", 0.8428, 0.9664, 0.8606], ["N", 0.8042, 0.6468, 0.737], ["Si", 0.9961, 0.3859, 0.8847], ["O", 0.1873, 0.8201, 0.9647], ["N", 0.0209, 0.7488, 0.6881], ["Si", 0.2024, 0.844, 0.7008], ["O", 0.7292, 0.1154, 0.8244], ["Si", 0.3124, 0.9709, 0.644], ["Si", 0.7569, 0.5549, 0.9385], ["Si", 0.943, 0.7909, 0.7567], ["O", 0.4672, 0.9988, 0.6311], ["O", 0.8242, 0.0623, 0.9211], ["O", 0.8671, 0.8168, 0.7847], ["O", 0.6593, 0.3586, 0.6339]]}, "definitions": "The barrier for holes is the channel's valence edge less the insulator's, and that for electrons is the insulator's conduction edge less the channel's. By our own rule, the glass's valence edge passes over one filled level for every 20 anions, which in oxides usually puts it 0.2 to 0.7 eV under the highest, and with nitrogen can put it further. Its conduction edge passes over up to as many empty levels that are spread over fewer than ten atoms.", "run_times": ["r²SCAN and HSE06 on the channel's crystal (8 atoms): 8 s on 16 vCPUs (Intel Xeon).", "melt, quench and vibrations of the glass with PET-MAD, 6 runs (121 atoms): 1,526 to 1,768 s each on 4 vCPUs (Intel Xeon).", "r²SCAN relaxation of the glass in the DFT code, 6 runs (121 atoms): 119 to 493 s each on 16 vCPUs (AMD EPYC, Intel Xeon).", "levels of the glass in the DFT code, once with HSE06 and twice with dielectric-dependent PBE0, 6 runs (121 atoms): 172 to 542 s each on 16 vCPUs (AMD EPYC, Intel Xeon).", "melt and quench of the insulator on the channel with PET-MAD, 10 runs (289 atoms): 867 to 2,066 s each on 16 vCPUs (AMD EPYC, Intel Xeon).", "r²SCAN relaxation of the stack in the DFT code, 10 runs (385 atoms): 132 to 628 s each on 16 vCPUs (AMD EPYC, Intel Xeon)."]}